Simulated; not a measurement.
{"formula": "Na2MgZnF6", "space_group": "P2_1/c", "property": "refractive index and optical absorption", "method": {"name": "r²SCAN by independent particles, moved to HSE06's gap, without excitons, local fields, phonons or spin–orbit coupling", "program": "dft", "known_error": "In our tests on 54 crystals with direct gaps over 1.2 eV, it missed the refractive index measured below the gap by 3% on average, while Abbe numbers were about a quarter too high, and absorption near the edge was often only half the measured."}, "notes": ["The onsets rest on HSE06's gap, which is too narrow in such halides, and leave out excitons, which lower a real edge and so take back part of that error. In our tests on five, that gap lay from 1.5 eV under the measured edge of absorption to 0.3 above it.", "The remaining notes are on the crystal's structure and ground state.", "The gap of a halide in r²SCAN is typically 25 to 35% too narrow, by our tests."], "structure": {"cell": {"a": 5.342, "b": 5.535, "c": 9.342, "beta": 124.8}, "sites": [["Na", "4e", 0.2663, 0.0571, 0.7501], ["Mg", "2a", 0, 0, 0], ["Zn", "2d", 0.5, 0, 0.5], ["F", "4e", 0.1443, 0.0355, 0.2469], ["F", "4e", 0.2492, 0.7049, 0.0543], ["F", "4e", 0.3516, 0.1988, 0.053]], "relaxed_in": "r²SCAN", "starting_structure": "a calculated one from the Alexandria database"}, "values": {"refractive_index_at_long_wavelengths": 1.39, "electronic_permittivity": 1.94, "refractive_index_at_589_nm": 1.4, "birefringence_at_long_wavelengths": 0.001, "birefringence_at_589_nm": 0.001, "abbe_number": 110, "onset_of_direct_absorption_at_1_per_μm_eV": 8.71, "onset_above_band_gap_eV": 0.76, "onset_of_direct_absorption_at_10_per_μm_eV": 9.2, "direct_absorption_at_589_nm_per_μm": 0, "efficiency_of_an_ideal_solar_cell_0.5_μm_thick_by_direct_absorption_percent": 0.0}, "ground_state": {"method": "r²SCAN", "program": "dft", "energy_above_hull_meV_per_atom": 2, "magnetic_order": "none"}, "notes_on_the_results": {"notes": ["Every transition is moved up by 1.74 eV, which makes the least direct gap 7.95 eV, as in HSE06. That is also its band gap.", "The transition across r²SCAN's least direct gap, at Γ, is forbidden or nearly so: its Kane energy 2|p|²/m is under 0.01 eV. The first transition at that point whose mean Kane energy is 1 eV or more lies 1.03 eV higher.", "Direct absorption that is under 1 per μm, but can still matter in a thick piece, begins at the least direct gap of 7.95 eV.", "The polarisations' onsets lie close together: their spread, from where one reaches 1 per μm to where all do, is 0.04 eV.", "Up to 15 eV, the mean ε₂, smoothed by 0.1 eV, has peaks of 1.1 at 11.5 eV and 1.1 at 13.5 eV."]}, "run_times": {"this_property": ["HSE06 single point with band energies (20 atoms, 24 k-points, bands at 4 k-points): 13 s on 16 vCPUs (AMD EPYC).", "r²SCAN single point with independent-particle optics (20 atoms, 72 k-points, 36-point k-mesh for the optics, 138 bands, k·p interpolation between the k-points): 78 s on 4 vCPUs (Intel Xeon).", "r²SCAN single point with independent-particle optics (20 atoms, 72 k-points, 1 k-point for the optics, 38 empty bands): 34 s on 4 vCPUs (Intel Xeon).", "Together these used 11 vCPU-minutes."]}}